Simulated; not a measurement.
{"formula": "HoPd2Si", "space_group": "Pnma", "property": "plasma frequency and Fermi velocity", "method": {"name": "r²SCAN", "program": "Our DFT code and BoltzTraP2 26.3.1", "known_error": "In our tests on 28 metals, its plasma frequencies missed the measured ones by 13% in the median and were mostly too high, most of all in the magnets Fe and FeSn, at 1.7 and 2.6 times the measured."}, "notes": ["BoltzTraP2 interpolated the bands from 882 irreducible k-points. The sums over the Fermi surface are at 300 K, without spin–orbit coupling. The plasma frequency is Drude's, unscreened. All electrons are taken to have one mean free path λ, which isn't calculated. Correlations that make electrons heavier are left out.", "The remaining notes are on the crystal's structure and ground state.", "Ho is calculated as trivalent, with its 4f electrons held in the core, so their moment and levels are left out. Its PAW file is pslibrary's, regenerated with an added f projector that was set by agreement with VASP."], "values": {"plasma_frequency_eV": 2.46, "rms_fermi_velocity_1e5_m_per_s": 3.53, "resistivity_times_mean_free_path_1e-16_ohm_m2": 31.0, "lowest_plasma_frequency_eV": 1.95, "highest_plasma_frequency_eV": 2.97, "resistivity_times_mean_free_path_along_best_axis_1e-16_ohm_m2": 22.0, "resistivity_times_mean_free_path_along_worst_axis_1e-16_ohm_m2": 48.0}, "structure": {"cell": {"a": 7.271, "b": 6.924, "c": 5.491}, "sites": [["Ho", "4c", 0.0283, 0.25, 0.1431], ["Pd", "8d", 0.1779, 0.0516, 0.593], ["Si", "4c", 0.3775, 0.25, 0.8571]], "relaxed_in": "r²SCAN", "starting_structure": "a calculated one from the Materials Project"}, "ground_state": {"method": "r²SCAN", "program": "our DFT code", "energy_above_hull_meV_per_atom": 0, "magnetic_order_without_4f_moments": "none"}, "notes_on_the_results": {"notes": ["The plasma frequency is 2.97 eV along b, 2.34 along a and 1.95 along c, with a root mean square of 2.46. On their own k-mesh, these sums have 0.32 states per eV and atom at the Fermi level.", "The resistivity times λ is 22.0 × 10⁻¹⁶ Ω m² along b, 32.7 along a and 48.0 along c, with a harmonic mean of 31.0."]}, "run_times": {"this_property": ["Our DFT code, r²SCAN single point with band energies, 8 runs (16 atoms, 160 k-points): from 13 s (bands at 60 k-points) to 40 s (bands at 320 k-points) on 16 vCPUs (AMD EPYC), summing to 3.9 min.", "BoltzTraP2, band interpolation and Boltzmann transport, 4 runs (16 atoms): from 3 s (5 bands, 60 irreducible k-points) to 7 s (7 bands, 882 irreducible k-points) on 4 vCPUs (AMD EPYC), summing to 17 s.", "Together these used 63 vCPU-minutes."]}}